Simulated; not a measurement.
{"formula": "Ti2TaPb", "space_group": "P4/mmm", "property": "optical response and colour of a metal", "method": {"name": "r²SCAN", "program": "dft", "known_error": "In our tests on 21 metals, its reflectance near 633 nm missed the measured one by 4 percentage points in the median, but by 19 to 28 in copper, TiN and AuAl₂, and in an earlier test by 38 in VN."}, "notes": ["The spectrum is that of independent particles, without local fields or spin–orbit coupling. The free electrons' damping isn't calculated, but taken as 0.1 eV. The transitions between bands are smeared by 0.1 eV, and their lifetimes, which would smooth peaks and dips, are left out.", "A reflectance is a flat surface's at normal incidence, and the colour is that of its mirror reflection in daylight. They and ε are means over polarisations. The film is free-standing and has that mean ε, and the sunlight is AM1.5G. The sphere is far smaller than the wavelength, and a value for a range is a mean over photon energy. The dip is the lowest clear local minimum from 390 to 750 nm, and its place is only rough.", "The lowest plasmon is taken as the first energy at which ε₁ rises through zero with an ε₂ under 2, or under 5 if that zero is sharp. The strongest peak of energy loss can lie far higher. Over 8 eV ε₁ often grazes zero, so the plasmon can be many eV wide, and another zero could have counted. Its energy hasn't been tested against measurement."], "values": {"unscreened_plasma_energy_of_free_electrons_eV": 3.89, "least_unscreened_plasma_energy_over_polarisations_eV": 3.8, "polarisation_of_plasmon_and_onset": "none, as they are those of the mean ε", "lowest_plasmon_eV": 17.14, "interband_onset_eV": null, "reflectance_percent": {"450 nm": 54, "550 nm": 50, "633 nm": 49, "650 nm": 50}, "permittivity_at_633_nm": {"ε1": 6.4, "ε2": 19}, "dip_in_reflectance": {"wavelength_nm": 620, "reflectance_percent": 48}, "interband_ε2": {"0.5 eV": 26, "0.75 eV": 29, "1 eV": 32, "1.25 eV": 31, "1.5 eV": 28, "2 eV": 19, "3 eV": 19, "5 eV": 12}, "colour_CIELAB": {"L*": 76, "a*": 0, "b*": -3, "C*": 3}, "sunlight_absorbed_by_an_opaque_piece_percent": 45, "daylight_through_a_10_nm_film_percent": 21, "width_of_hyperbolic_range_eV": 0.0, "absorption_of_a_small_sphere_in_water_um2_per_um3": {"400 to 700 nm": 11, "700 to 1350 nm": 4.4}, "mean_interband_ε2_from_800_to_2500_nm": 30}, "structure": {"cell": {"a": 3.443, "c": 6.301}, "sites": [["Ti", "2g", 0, 0, 0.23], ["Ta", "1c", 0.5, 0.5, 0], ["Pb", "1d", 0.5, 0.5, 0.5]], "relaxed_in": "r²SCAN", "starting_structure": "a calculated one from the Open Quantum Materials Database"}, "ground_state": {"method": "r²SCAN", "program": "dft", "energy_above_hull_meV_per_atom": 10, "magnetic_order": "none"}, "notes_on_the_results": {"notes": ["The free electrons' plasma energy is 3.89 eV (3.9 across c and 3.8 along c). The mean ε₁ first rises through zero at 0.64 eV, but with an ε₂ of 34 that is too damped to count as a plasmon. The lowest zero that is sharp, or has little loss, is the plasmon at 17.14 eV.", "Up to 8 eV, the mean ε₂ of the transitions between bands has local peaks of 32 at 1.0 eV, 23 at 2.6 eV, 16 at 5.2 eV and 5.4 at 7.6 eV. It is already over 1 at 0.3 eV, the lowest energy that is looked at, so no onset is given. A clear window, in which it stays under 1 just above the plasmon, is looked for only where the plasmon lies under 5 eV.", "At 633 nm, depending on the polarisation, it reflects 50% across c and 45% along c, a contrast of 5 points.", "Between 0.5 and 5 eV, a small sphere of it in water absorbs with its most prominent peak at 4.88 eV, where its cross-section for each volume is 45 μm² per μm³ and ε is −0.85 + 11i for the polarisation that absorbs most. The sphere's plasmon needs ε₁ near −3.5 and a small ε₂.", "From 2.81 eV to 3.04 eV, ε₁ is negative for one polarisation and positive for another, and that is the widest of several such stretches. But to count as hyperbolic it has to be larger in size than ε₂ in both, and no such range is 0.05 eV wide. Within that stretch it comes nearest at 2.92 eV, where ε is −0.60 + 19i across c and 4.6 + 23i along c."]}, "run_times": {"this_property": ["r²SCAN single point with independent-particle optics (4 atoms, 810 k-points, 405-point k-mesh for the optics, 65 bands, k·p interpolation between the k-points): 34 s on 4 vCPUs (Intel Xeon)."]}}